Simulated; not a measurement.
{"formula": "Y3Pd2PtIn3", "space_group": "P-62m", "property": "plasma frequency and Fermi velocity", "method": {"name": "r²SCAN", "program": "The DFT code and BoltzTraP2 26.3.1", "known_error": "In our tests on 28 metals, its plasma frequencies missed the measured ones by 13% in the median and were mostly too high, most of all in the magnets Fe and FeSn, at 1.7 and 2.6 times the measured."}, "notes": ["BoltzTraP2 interpolated the bands from 594 irreducible k-points. The sums over the Fermi surface are at 300 K, without spin–orbit coupling. The plasma frequency is Drude's, unscreened. All electrons are taken to have one mean free path λ, which isn't calculated. Correlations that make electrons heavier are left out."], "values": {"plasma_frequency_eV": 3.67, "rms_fermi_velocity_1e5_m_per_s": 3.42, "resistivity_times_mean_free_path_1e-16_ohm_m2": 15.3, "lowest_plasma_frequency_eV": 2.96, "highest_plasma_frequency_eV": 4.8, "resistivity_times_mean_free_path_along_best_axis_1e-16_ohm_m2": 9.32, "resistivity_times_mean_free_path_along_worst_axis_1e-16_ohm_m2": 22.5}, "structure": {"cell": {"a": 7.661, "c": 3.861}, "sites": [["Y", "3f", 0.4037, 0, 0], ["Pd", "2d", "1/3", "2/3", 0.5], ["Pt", "1a", 0, 0, 0], ["In", "3g", 0.7391, 0, 0.5]], "relaxed_in": "r²SCAN", "starting_structure": "a calculated one from the Open Quantum Materials Database"}, "ground_state": {"method": "r²SCAN", "program": "dft", "energy_above_hull_meV_per_atom": 32, "magnetic_order": "none"}, "notes_on_the_results": {"notes": ["The plasma frequency is 2.96 eV in the ab plane and 4.80 along c, with a root mean square of 3.67. On their own k-mesh, these sums have 0.96 states per eV and atom at the Fermi level.", "The resistivity times λ is 22.5 × 10⁻¹⁶ Ω m² in the ab plane and 9.32 along c, with a harmonic mean of 15.3."]}, "run_times": {"this_property": ["r²SCAN single point with band energies, 2 runs (9 atoms, 250 k-points): 17 s (bands at 49 k-points) and 34 s (bands at 108 k-points) on 4 vCPUs (AMD EPYC).", "r²SCAN single point with band energies, 5 runs (9 atoms, 250 k-points): from 15 s (bands at 247 k-points) to 40 s (bands at 594 k-points) on 16 vCPUs (AMD EPYC), summing to 2.0 min.", "BoltzTraP2, band interpolation and Boltzmann transport, 4 runs (9 atoms, 6 bands): from 5 s (49 irreducible k-points) to 7 s (594 irreducible k-points) on 4 vCPUs (AMD EPYC), summing to 24 s.", "Together these used 37 vCPU-minutes."]}}